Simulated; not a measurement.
{"formula": "SiO2", "space_group": "Imma", "property": "effective masses", "method": {"name": "r²SCAN without spin–orbit coupling or phonons, as the bare bands' conductivity masses, averaged over each edge's carriers at 300 K", "program": "The DFT code and BoltzTraP2 26.3.1", "known_error": "In our tests against HSE06 with spin–orbit coupling, r²SCAN's mean masses were 8% off for the electrons of 12 semiconductors and 13% off for the holes of nine, which were mostly too light."}, "notes": ["A carrier's mass is the harmonic mean over directions.", "The distance to the next band is the least at one k-point, among the states within 0.1 eV of the edge.", "Values are capped at 50 mₑ. A heavier mass is only rough, and the interpolation's noise can make it far too light.", "The remaining notes are on the crystal's structure and ground state.", "A crystal with this formula and space group has been made, but this one began from another, predicted structure, and needn't have the same arrangement of atoms.", "The gap in r²SCAN is typically 20 to 30% too narrow, by our tests."], "caution": "The crystal's structure or ground state is in some doubt; see the notes after the results.", "values": {"electron_mass_mₑ": 0.64, "electron_masses_by_direction_mₑ": {"along a": 0.61, "along b": 0.65, "along c": 0.65}, "electron_density_of_states_mass_mₑ": 0.63, "effective_density_of_conduction_states_at_300_K_per_cm3": 1.3e+19, "conduction_bottom_at": "Γ", "distance_to_the_next_conduction_band_eV": 2.67, "hole_mass_mₑ": 1.9, "hole_masses_by_direction_mₑ": {"along a": 0.97, "along c": 2.0, "along b": "over 50"}, "hole_density_of_states_mass_mₑ": 4.1, "effective_density_of_valence_states_at_300_K_per_cm3": 2.1e+20, "valence_top_at": "Γ", "distance_to_the_next_valence_band_eV": 0.12}, "measured": ["Measured on SiO2 (amorphous): electron mass 0.5 m_e (film, tunnelling effective mass, thermally grown thin oxide, Fowler-Nordheim tunnelling)."], "structure": {"cell": {"a": 5.247, "b": 9.526, "c": 8.895}, "sites": [["Si", "8h", 0, 0.084, 0.1555], ["O", "4a", 0, 0, 0], ["O", "4e", 0, 0.25, 0.1207], ["O", "8g", 0.25, 0.0416, 0.25]], "relaxed_in": "r²SCAN", "starting_structure": "a calculated one from the Materials Project"}, "ground_state": {"method": "r²SCAN", "program": "dft", "energy_above_hull_meV_per_atom": 21, "magnetic_order": "none"}, "notes_on_the_results": {"notes": ["Holes, whose edge lies at Γ: 0.97 mₑ along a, 2.02 along c and 63 along b, with a harmonic mean of 1.94. Their density-of-states mass, with all bands and valleys, is 4.15 mₑ. At the edge's own wavevector, the next band lies 0.44 eV lower. Among the states within 0.1 eV of the edge, that vertical distance falls to about 0.12 eV.", "The remaining notes are on the crystal's structure and ground state.", "The crystal lies 21 meV per atom above another structure of this formula, a measured one (COD 9005017) in space group P3_221."]}, "run_times": {"this_property": ["r²SCAN single point with band energies (12 atoms, 45 k-points, bands at 51 k-points): 20 s on 4 vCPUs (Intel Xeon).", "r²SCAN single point with band energies, 4 runs (12 atoms, 45 k-points): from 7 s (bands at 320 k-points) to 14 s (bands at 248 k-points) on 16 vCPUs (Intel Xeon), summing to 44 s.", "BoltzTraP2, band interpolation and Boltzmann transport (12 atoms, 4 bands, 514 irreducible k-points): 5 s on 4 vCPUs (AMD EPYC).", "Together these used 13 vCPU-minutes."]}}